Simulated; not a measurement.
{"formula": "IrTa(PO4)3", "space_group": "P1", "property": "Mössbauer parameters", "of": {"nucleus": "193Ir"}, "method": {"name": "r²SCAN", "program": "dft", "known_error": "These runs use the DFT code's usual PAW data, as the ground state did."}, "notes": ["The hyperfine field rests on the calculated magnetic order, leaves out its orbital and dipolar parts, which can be as large, and isn't given as a value. It has hardly been tested at this nucleus, and may be several times off.", "Spin–orbit coupling is left out, which can move the gradients at and beside Ir and Ta. In our tests it moved some heavy elements' by next to nothing, and Bi's in Bi₂Se₃ by over half.", "The gradients are those of the magnetic state, whose order, uneven filling of the orbitals or slight distortion can give a site a gradient or an asymmetry that the structure's symmetry forbids.", "The gradient at Ir depends on how its open d shell is filled, which spin–orbit coupling, left out here, can change. In our tests on four salts of Fe with nearly degenerate d orbitals, the splittings were mostly 1.6 to 3 times too large.", "The remaining notes are on the crystal's structure and ground state.", "The magnetic orders were compared without spin–orbit coupling, which is strong on Ir, and can change which is lowest.", "r²SCAN can choose the wrong magnetic order, or give one to a crystal that really has none."], "caution": "The crystal's structure or ground state is in some doubt; see the notes after the results.", "structure": {"cell": {"a": 8.419, "b": 8.425, "c": 8.858, "alpha": 61.61, "beta": 61.73, "gamma": 60.17}, "sites": [["Ir", "1a", 0, 0, 0], ["Ir", "1a", 0.496, 0.4962, 0.5128], ["Ta", "1a", 0.2155, 0.2123, 0.3587], ["Ta", "1a", 0.7098, 0.7076, 0.8758], ["P", "1a", 0.1148, 0.8123, 0.6957], ["P", "1a", 0.3146, 0.6114, 0.1933], ["P", "1a", 0.3784, 0.1136, 0.6955], ["P", "1a", 0.6116, 0.8832, 0.1934], ["P", "1a", 0.8145, 0.3767, 0.6947], ["P", "1a", 0.885, 0.3138, 0.1916], ["O", "1a", 0.0863, 0.2434, 0.2083], ["O", "1a", 0.1386, 0.8337, 0.8458], ["O", "1a", 0.155, 0.9752, 0.5192], ["O", "1a", 0.17, 0.8149, 0.1572], ["O", "1a", 0.1846, 0.1389, 0.8445], ["O", "1a", 0.2465, 0.4615, 0.212], ["O", "1a", 0.2479, 0.6146, 0.6799], ["O", "1a", 0.337, 0.5561, 0.3752], ["O", "1a", 0.3541, 0.1523, 0.5185], ["O", "1a", 0.4574, 0.2517, 0.6752], ["O", "1a", 0.4646, 0.0841, 0.2086], ["O", "1a", 0.5078, 0.5925, 0.0406], ["O", "1a", 0.5293, 0.9082, 0.7413], ["O", "1a", 0.5465, 0.7397, 0.3736], ["O", "1a", 0.5964, 0.8617, 0.0383], ["O", "1a", 0.616, 0.4565, 0.6755], ["O", "1a", 0.739, 0.3387, 0.3697], ["O", "1a", 0.8163, 0.8578, 0.1611], ["O", "1a", 0.8218, 0.5305, 0.7383], ["O", "1a", 0.8282, 0.1852, 0.8471], ["O", "1a", 0.8618, 0.1698, 0.1525], ["O", "1a", 0.8666, 0.5053, 0.0353], ["O", "1a", 0.9076, 0.8252, 0.7396], ["O", "1a", 0.9777, 0.3502, 0.5193]], "relaxed_in": "r²SCAN", "starting_structure": "a guess, made by putting other elements into another crystal's structure, and relaxing or resizing it with learned potentials"}, "values": {"sites": {"Ir1": {"isomer_shift_mm_per_s": -1.59, "quadrupole_splitting_mm_per_s": 5.9, "Vzz_1e21_V_per_m2": 36.0, "asymmetry": 0.63, "Vzz_axis": "at 54° to its shortest bond (to O)", "contact_hyperfine_field_T": null}, "Ir2": {"isomer_shift_mm_per_s": -1.5, "quadrupole_splitting_mm_per_s": -5.75, "Vzz_1e21_V_per_m2": -35.9, "asymmetry": 0.48, "Vzz_axis": "at 74° to its shortest bond (to O)", "contact_hyperfine_field_T": null}}, "mean_isomer_shift_mm_per_s": -1.54}, "ground_state": {"method": "r²SCAN", "program": "dft", "energy_above_hull_meV_per_atom": 6, "magnetic_order": "ferromagnetic", "kind_of_order_is_decided_in_this_method": false}, "notes_on_the_results": {"notes": ["The parameters are for atoms at rest. Velocities are for the γ ray of 73 keV. The splitting has the sign of eQVzz, for the ground level's tabulated quadrupole moment Q of +751 mb (Stone, IAEA, INDC(NDS)-0833, 2021). A site's number counts its element's sites in the structure's order.", "At Ir1 the calculation gives a contact hyperfine field of −38.4 T, counted as positive along the crystal's net spin moment.", "At Ir2 the calculation gives a contact hyperfine field of −42.1 T, counted as positive along the crystal's net spin moment.", "By Löwdin's projections in the DFT code, Ir1's d orbitals hold 6.87 electrons, and dxy + dx²−y² − (dxz + dyz)/2 − dz² is +0.47, with z along the axis of Vzz; Ir2's d orbitals hold 6.84 electrons, and dxy + dx²−y² − (dxz + dyz)/2 − dz² is −0.53, with z along the axis of Vzz. These counts move charge from anions to cations, so they compare only between sites with like neighbours, and to about 0.03 electron. A positive imbalance makes Vzz more positive, but uneven p orbitals, which aren't counted, often outweigh it.", "The isomer shift is against Ir metal, from the density at the nucleus by a straight line that is fitted to the measured shifts of 7 sites. So few sites make the known error itself unsure, and five of them are complex ions, which we calculated in salts of our own choice.", "The remaining notes are on the crystal's structure and ground state.", "The crystal's structure is within 0.1 Å of space group R3.", "The crystal's relaxation began in space group R3c with 34 atoms in the primitive cell, and didn't keep that symmetry.", "The magnetic order is undecided, since the lowest states are too close to rank with confidence.", "The gap depends on the order: in r²SCAN and on the same k-points, another state, with opposed spins and no net moment, has a gap that is 0.08 eV wider.", "Without a U, the gap in r²SCAN of a compound with moments on an open d shell can be several times too narrow.", "We don't give the band gap with spin–orbit coupling, which is in doubt."]}, "run_times": {"this_property": ["r²SCAN single point with electric field gradients (68 atoms, 64 k-points, spin-polarised): 14 min on 16 vCPUs (Intel Xeon).", "r²SCAN single point (68 atoms, 64 k-points, spin-polarised): 14 min on 16 vCPUs (AMD EPYC).", "Together these used 7.5 vCPU-hours."]}}